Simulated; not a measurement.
{"layers_of": "Al(CH3)", "formula": "AlCH3", "series": "Only the coverage changes.", "face": "Al₃Ta(110)", "about": "Part of a network of reactions for the thermal atomic layer deposition of Al3Ta on itself. The slab was cut from the crystal at rev-vdW-DF2's lattice (a = 3.846, c = 8.550 Å), and is 8.1 Å thick, with its lowest 57% of atoms held and Al outermost. In rev-vdW-DF2 it had the lowest surface energy of 23 endings of 9 low-index faces that aren't polar, each in its smallest cell, at chemical potentials midway between those of the film's equilibria with its two neighbouring solids. In rev-vdW-DF2's tests of this slab with Cl, CO and an adatom, a finer k-mesh than the energies' moved an energy of adsorption by up to 0.01 eV (0.7%), a wider cell (where the site was the same) by 0.01 eV (0.6%), and more held layers by 0.04 eV (2.3%), where the percentages are of those energies' mean size.", "method": "Plane-wave PAW DFT in our DFT code. rev-vdW-DF2 made the structures and vibrations, from starts that learned potentials proposed, and r²SCAN+rVV10, optB88-vdW and RPBE are single points on those structures. optB88-vdW is close kin to rev-vdW-DF2, so their agreement shows little. RPBE has no dispersion, so it binds large fragments too weakly, to the slab and to each other. A star marks what is adsorbed. Energies are electronic, with no zero-point energy unless they say so. PET-MAD ran with D3 dispersion. The slab is Al66Ta18, with its lowest 48 atoms held, in a cell of 1.40 nm² by 27.5 Å, with a dipole correction. Its k-mesh is 2×2 shifted for structures and 3×3 for energies, which are extrapolated from a Gaussian smearing of 0.2 eV. Each energy had a search for lower electronic states. rev-vdW-DF2's also tested for a magnet, and the other methods have spin only where it found one. Each layer is the lowest that was found with every copy whole and touching the slab, and with no atom of the slab over about 1.8 Å from its site. It has to repeat with the cell, so an order that doesn't fit is missed. Copies may not come within bonding distance, of about 1.25 single bonds, except by metal, Si or B atoms, or as bare P. Nothing here tests a layer against breaking up, or against a compound of the film.", "known_errors": ["Against 9 binding energies of H, O and small molecules on Ru, Rh and Ir, derived from measurements, the mean absolute error was 0.33 eV (29% of the mean size) in rev-vdW-DF2, 0.49 (43%) in r²SCAN+rVV10, 0.33 (29%) in optB88-vdW and 0.29 (25%) in RPBE. In rev-vdW-DF2, all of them were too strong. RPBE's error is mostly that of NH₃ and two alkanes, which it binds too weakly or not at all. In rev-vdW-DF2, 7 differences between them of over 0.2 eV (0.61 on average) were 25% off, and 100% had the right sign. So rev-vdW-DF2 missed our pass mark (0.2 eV and 25%, with differences under 50% off and 85% right in sign). Trends between faces are barely tested. No measured case had a halogen, a precursor or a large ligand, or was on Mo or a compound.", "Against the 7 densest layers seen in vacuum on Ru and Rh, the mean absolute error was 0.10 of a layer (17% of the mean size) in rev-vdW-DF2, 0.14 (23%) in r²SCAN+rVV10, 0.10 (17%) in optB88-vdW and 0.08 (14%) in RPBE. Ours end where one more molecule binds by under 30 kT, partly at assumed temperatures, and Cl's and Br's were 56% and 31% too dense in rev-vdW-DF2, though slow sticking may limit the measured ones. Against 2 measured falls of binding with coverage on Ru, the mean absolute error was 0.18 eV (41% of the mean size) in rev-vdW-DF2, 0.15 (34%) in r²SCAN+rVV10, 0.18 (40%) in optB88-vdW and 0.07 (16%) in RPBE. So rev-vdW-DF2 met our pass mark (20% in the layers, and 0.2 eV and 50% in the falls). No measured case was of a large ligand, or on Mo or a compound.", "For 42 random fragments and faces, a search twice as long from another seed differed by 0.010 eV a copy on average over 216 counts (4% of their mean change with coverage), and 0.24 at worst, where no atom of the slab had moved by over 0.8 Å. Where one had, it was 0.037 eV a copy on average over 69 counts (11% of their mean change with coverage), and 0.23 at worst.", "In 54 random cases with no spin in the narrower cells, VASP's r²SCAN+rVV10 gave the changes in a copy's mean energy with coverage within 0.011 eV of this program's on average (2.4% of their mean size), and 0.05 eV at worst."], "search": "At each count the learned potential PET-MAD began 80 to 96 relaxations, of ordered and random arrangements and of changes to the lowest. Another learned potential also ranked the lowest, with short anneals. DFT relaxed up to 4 of each count, and a lower one may exist.", "reaction": "Al(solid) + CH4(g) → Al(CH3)* + 0.5 H2(g)", "how_to_read": "A further copy's energy is the mean for those added since the row before. Structures have z from the clean slab's highest atom, and leave out H. Distances between copies leave out H. Only the last listed copy vibrates, with everything else still, and it needn't be a typical one.", "clean_face_in_rev-vdW-DF2": {"sides_Å": [[10.88, 0.0], [-2.72, 12.82]], "repeats_of_its_smallest_cell": 6, "work_function_eV": 4.01, "highest_atoms_Å": "Ta 2.72 0.00 -1.26; Ta 8.16 0.00 -1.26; Ta 5.44 4.28 -1.26; Ta 0.00 4.27 -1.26; Ta 2.72 8.55 -1.26; Ta 8.16 8.55 -1.26; Al 5.44 0.00 -1.05; Al 0.00 0.00 -1.05; Al 8.16 4.28 -1.05; Al 2.72 4.27 -1.05; Al 5.44 8.55 -1.05; Al 0.00 8.55 -1.05; Al 6.80 2.14 0.00; Al 1.36 2.14 0.00; Al -1.36 6.41 0.00; Al 4.08 6.41 0.00; Al 6.80 10.69 0.00; Al 1.36 10.69 0.00; Al 4.08 2.14 0.00; Al 9.52 2.14 0.00; Al 6.80 6.41 0.00; Al 1.36 6.41 0.00; Al 4.08 10.69 0.00; Al -1.36 10.69 0.00"}, "layers": [{"copies": 1, "per_nm²": 0.7, "each_further_copy_eV": {"rev-vdW-DF2": 0.64, "r²SCAN+rVV10": 0.68, "optB88-vdW": 0.58, "RPBE": 0.87, "range": "0.29 eV, 42% of their mean size (0.10 eV without RPBE)", "signs": "agree"}, "in_rev-vdW-DF2": {"copies_by_their_bonds": {"Al to 4 Al and 1 Ta": 1}, "bonds_to_the_slab_Å": {"Al–Al": "2.72 to 3.13", "Al–Ta": "2.62"}, "mean_bader_charge_e": 0.24, "work_function_eV": 3.97, "largest_move_of_a_slab_atom_Å": 0.16, "the_last_copy's_wavenumbers_cm-1": "31 68 77 111 130 220 615 624 643 1167 1389 1397 2931 3001 3024", "structure_Å": "Al 5.37 4.04 1.33; C 5.34 4.43 3.26"}}, {"copies": 4, "per_nm²": 2.9, "each_further_copy_eV": {"rev-vdW-DF2": 0.22, "r²SCAN+rVV10": 0.25, "optB88-vdW": 0.15, "RPBE": 0.48, "range": "0.33 eV, 120% of their mean size (0.10 eV without RPBE)", "signs": "agree"}, "mean_of_all_copies_eV": {"rev-vdW-DF2": 0.33, "r²SCAN+rVV10": 0.36, "optB88-vdW": 0.26, "RPBE": 0.58}, "in_rev-vdW-DF2": {"copies_by_their_bonds": {"Al to 4 Al and 1 Ta": 2, "Al to 5 Al": 2}, "bonds_to_the_slab_Å": {"Al–Al": "2.71 to 3.09", "Al–Ta": "2.78"}, "to_the_nearest_other_copy_Å": "2.71", "contacts_of_bonding_length_between_copies": {"Al–Al": 2}, "mean_bader_charge_e": 0.08, "work_function_eV": 4.23, "largest_move_of_a_slab_atom_Å": 0.18, "the_last_copy_is_bonded": "Al to 5 Al", "the_last_copy's_wavenumbers_cm-1": "57 84 88 144 152 165 587 609 623 1149 1389 1393 2920 2994 3013", "structure_Å": "Al 0.28 4.32 1.45; C -0.80 4.22 3.11; Al 10.61 0.02 1.62; C 9.39 -0.01 3.19; Al 2.44 -0.05 1.45; C 3.52 0.06 3.11; Al 2.98 4.26 1.62; C 4.21 4.30 3.19"}}, {"copies": 6, "per_nm²": 4.3, "each_further_copy_eV": {"rev-vdW-DF2": 0.03, "r²SCAN+rVV10": 0.05, "optB88-vdW": -0.09, "RPBE": 0.38, "range": "0.47 eV, 342% of their mean size (0.14 eV without RPBE)", "signs": "differ"}, "mean_of_all_copies_eV": {"rev-vdW-DF2": 0.23, "r²SCAN+rVV10": 0.26, "optB88-vdW": 0.14, "RPBE": 0.51}, "in_rev-vdW-DF2": {"copies_by_their_bonds": {"Al to 2 Al": 2, "Al to 3 Al and 1 Ta": 1, "Al to 2 Al and 1 Ta": 1, "Al to 5 Al": 1, "Al to 4 Al and 1 Ta": 1}, "bonds_to_the_slab_Å": {"Al–Al": "2.68 to 3.15", "Al–Ta": "2.78 to 2.88"}, "to_the_nearest_other_copy_Å": "2.73 to 2.76", "contacts_of_bonding_length_between_copies": {"Al–Al": 7}, "mean_bader_charge_e": 0.12, "work_function_eV": 4.5, "largest_move_of_a_slab_atom_Å": 0.24, "the_last_copy_is_bonded": "Al to 2 Al", "the_last_copy's_wavenumbers_cm-1": "60 79 82 184 213 225 605 633 644 1159 1398 1399 2931 3007 3012", "structure_Å": "Al 0.46 4.38 1.54; C -0.84 4.32 3.05; Al 4.95 4.30 1.53; C 6.26 4.26 3.03; Al 10.53 0.01 1.62; C 9.33 0.07 3.20; Al 2.40 0.02 1.46; C 3.44 -0.54 3.06; Al 2.71 3.00 2.39; C 2.63 2.55 4.33; Al 2.72 5.73 2.31; C 2.74 6.71 4.03"}}, {"copies": 8, "per_nm²": 5.7, "each_further_copy_eV": {"rev-vdW-DF2": 0.17, "r²SCAN+rVV10": 0.2, "optB88-vdW": 0.08, "RPBE": 0.58, "range": "0.50 eV, 194% of their mean size (0.12 eV without RPBE)", "signs": "agree"}, "mean_of_all_copies_eV": {"rev-vdW-DF2": 0.21, "r²SCAN+rVV10": 0.24, "optB88-vdW": 0.13, "RPBE": 0.53}, "in_rev-vdW-DF2": {"copies_by_their_bonds": {"Al to 4 Al and 1 Ta": 2, "Al to 2 Al": 2, "Al to 5 Al": 1, "Al to 2 Al and 1 Ta": 1, "Al to 3 Al and 1 Ta": 1, "Al to 4 Al": 1}, "bonds_to_the_slab_Å": {"Al–Al": "2.67 to 3.17", "Al–Ta": "2.79 to 2.88"}, "to_the_nearest_other_copy_Å": "2.71 to 2.78", "contacts_of_bonding_length_between_copies": {"Al–Al": 8}, "mean_bader_charge_e": 0.12, "work_function_eV": 4.52, "largest_move_of_a_slab_atom_Å": 0.24, "the_last_copy_is_bonded": "Al to 4 Al", "the_last_copy's_wavenumbers_cm-1": "80 125 153 157 170 186 583 606 626 1150 1387 1391 2921 2993 3020", "structure_Å": "Al 5.84 0.04 1.63; C 7.00 -0.06 3.24; Al 5.79 4.28 1.46; C 4.67 4.30 3.10; Al 3.06 0.01 1.46; C 2.05 0.65 3.05; Al 0.03 7.16 2.37; C 0.19 6.49 4.23; Al 8.66 8.58 1.57; C 7.40 8.57 3.11; Al 0.03 9.89 2.40; C 0.11 10.41 4.32; Al 2.27 8.49 1.53; C 3.57 8.52 3.04; Al 8.49 4.23 1.67; C 9.59 3.57 3.19"}}, {"copies": 12, "per_nm²": 8.6, "each_further_copy_eV": {"rev-vdW-DF2": 0.17, "r²SCAN+rVV10": 0.17, "optB88-vdW": 0.1, "RPBE": 0.82, "range": "0.72 eV, 229% of their mean size (0.07 eV without RPBE)", "signs": "agree"}, "mean_of_all_copies_eV": {"rev-vdW-DF2": 0.2, "r²SCAN+rVV10": 0.22, "optB88-vdW": 0.12, "RPBE": 0.63}, "in_rev-vdW-DF2": {"copies_by_their_bonds": {"Al to 4 Al and 1 Ta": 6, "Al to 2 Al": 6}, "bonds_to_the_slab_Å": {"Al–Al": "2.71 to 3.15", "Al–Ta": "2.83"}, "to_the_nearest_other_copy_Å": "2.68 to 2.79", "contacts_of_bonding_length_between_copies": {"Al–Al": 24}, "mean_bader_charge_e": 0.09, "work_function_eV": 4.71, "largest_move_of_a_slab_atom_Å": 0.14, "the_last_copy_is_bonded": "Al to 4 Al and 1 Ta", "the_last_copy's_wavenumbers_cm-1": "129 158 166 184 205 252 577 616 630 1162 1371 1390 2916 2992 3041", "structure_Å": "Al 5.84 4.34 1.50; C 4.45 4.72 2.88; Al 8.15 5.62 2.41; C 7.91 6.08 4.33; Al 5.43 1.34 2.41; C 5.19 1.81 4.33; Al 2.32 8.49 1.50; C 3.71 8.11 2.88; Al 5.04 12.76 1.50; C 6.43 12.38 2.88; Al 8.56 8.61 1.50; C 7.17 8.99 2.88; Al -0.01 9.89 2.41; C -0.25 10.36 4.33; Al 2.73 11.48 2.41; C 2.97 11.02 4.33; Al 0.01 7.21 2.41; C 0.25 6.74 4.33; Al 8.17 2.93 2.41; C 8.41 2.47 4.33; Al 3.12 0.06 1.50; C 1.73 0.44 2.88; Al -0.40 4.21 1.50; C 0.99 3.83 2.88"}}, {"copies": 13, "per_nm²": 9.3, "each_further_copy_eV": {"rev-vdW-DF2": 1.24, "r²SCAN+rVV10": 1.28, "optB88-vdW": 1.19, "RPBE": 2.03, "range": "0.84 eV, 59% of their mean size (0.09 eV without RPBE)", "signs": "agree"}, "mean_of_all_copies_eV": {"rev-vdW-DF2": 0.28, "r²SCAN+rVV10": 0.3, "optB88-vdW": 0.2, "RPBE": 0.73}, "in_rev-vdW-DF2": {"copies_by_their_bonds": {"Al to 2 Al": 6, "Al to 4 Al and 1 Ta": 3, "Al to 3 Al and 1 Ta": 2, "Al to 1 Al": 1, "Al to 2 Al and 1 Ta": 1}, "bonds_to_the_slab_Å": {"Al–Al": "2.61 to 3.17", "Al–Ta": "2.75 to 2.82"}, "to_the_nearest_other_copy_Å": "2.18 to 2.84", "contacts_of_bonding_length_between_copies": {"Al–Al": 24, "Al–C": 1}, "mean_bader_charge_e": 0.03, "work_function_eV": 4.43, "largest_move_of_a_slab_atom_Å": 0.2, "the_last_copy_is_bonded": "Al to 4 Al and 1 Ta", "the_last_copy's_wavenumbers_cm-1": "118 172 186 218 223 245 542 643 705 1138 1365 1384 2897 2966 3043", "structure_Å": "Al 2.57 2.97 2.46; C 2.84 2.63 4.41; Al 8.35 11.40 2.43; C 8.01 10.98 4.36; Al 6.04 12.79 1.43; C 5.07 12.32 3.11; Al 6.37 2.50 2.74; C 6.53 2.05 4.66; Al -0.21 12.76 1.53; C 1.45 12.82 2.68; Al -0.06 9.86 2.41; C 0.24 10.26 4.35; Al -0.09 7.20 2.38; C -0.25 6.76 4.33; Al 2.56 5.66 2.42; C 3.07 6.17 4.28; Al 4.74 4.30 1.37; C 5.94 4.61 3.09; Al 8.49 8.47 1.50; C 7.10 8.03 2.87; Al 2.23 8.60 1.47; C 3.42 9.15 2.96; Al 11.08 1.26 2.43; C 10.69 1.66 4.35; Al 11.11 4.28 1.53; C 9.47 4.14 2.72"}}, {"copies": 14, "per_nm²": 10.0, "each_further_copy_eV": {"rev-vdW-DF2": 1.61, "r²SCAN+rVV10": 1.56, "optB88-vdW": 1.56, "RPBE": 2.36, "range": "0.80 eV, 45% of their mean size (0.05 eV without RPBE)", "signs": "agree"}, "mean_of_all_copies_eV": {"rev-vdW-DF2": 0.38, "r²SCAN+rVV10": 0.39, "optB88-vdW": 0.3, "RPBE": 0.85}, "in_rev-vdW-DF2": {"copies_by_their_bonds": {"Al to 2 Al": 6, "Al to 4 Al and 1 Ta": 3, "Al to 1 Al": 2, "Al to 3 Al and 1 Ta": 2, "Al to 2 Al and 1 Ta": 1}, "bonds_to_the_slab_Å": {"Al–Al": "2.60 to 3.14", "Al–Ta": "2.74 to 2.84"}, "to_the_nearest_other_copy_Å": "2.12 to 2.85", "contacts_of_bonding_length_between_copies": {"Al–Al": 26, "Al–C": 3}, "mean_bader_charge_e": 0.0, "work_function_eV": 4.12, "largest_move_of_a_slab_atom_Å": 0.38, "the_last_copy_is_bonded": "Al to 2 Al", "the_last_copy's_wavenumbers_cm-1": "146 166 191 224 240 276 565 637 646 1157 1399 1405 2950 3027 3033", "structure_Å": "Al 8.30 11.41 2.40; C 7.80 10.86 4.26; Al 7.43 1.71 2.74; C 7.15 2.15 4.66; Al 6.14 12.72 1.35; C 4.93 12.43 3.09; Al 2.46 -0.02 1.52; C 4.11 0.14 2.70; Al 0.04 9.93 2.38; C 0.18 10.36 4.33; Al 2.28 5.55 2.29; C 2.73 5.85 4.32; Al 0.02 7.26 2.38; C -0.32 6.92 4.34; Al 4.56 4.31 1.36; C 5.69 4.58 3.17; Al 8.72 8.54 1.38; C 7.36 8.02 2.73; Al 4.61 6.40 3.20; C 5.38 7.19 4.86; Al 2.32 8.67 1.54; C 3.42 9.31 3.09; Al 2.44 2.93 2.44; C 2.88 2.55 4.36; Al 10.91 4.28 1.52; C 9.29 4.32 2.73; Al 10.95 1.27 2.43; C 10.73 1.59 4.41"}}, {"copies": 16, "per_nm²": 11.5, "each_further_copy_eV": {"rev-vdW-DF2": 2.06, "r²SCAN+rVV10": 2.09, "optB88-vdW": 2.07, "RPBE": 2.98, "range": "0.92 eV, 40% of their mean size (0.03 eV without RPBE)", "signs": "agree"}, "mean_of_all_copies_eV": {"rev-vdW-DF2": 0.59, "r²SCAN+rVV10": 0.6, "optB88-vdW": 0.52, "RPBE": 1.12}, "in_rev-vdW-DF2": {"copies_by_their_bonds": {"Al to 2 Al": 10, "Al to 4 Al and 1 Ta": 5, "Al to 3 Al and 1 Ta": 1}, "bonds_to_the_slab_Å": {"Al–Al": "2.54 to 3.14", "Al–Ta": "2.68 to 2.80"}, "to_the_nearest_other_copy_Å": "2.13 to 2.76", "contacts_of_bonding_length_between_copies": {"Al–Al": 30, "Al–C": 4}, "mean_bader_charge_e": -0.03, "work_function_eV": 4.12, "largest_move_of_a_slab_atom_Å": 0.27, "the_last_copy_is_bonded": "Al to 2 Al", "the_last_copy's_wavenumbers_cm-1": "178 209 242 281 300 317 556 678 710 1200 1409 1421 2968 3054 3077", "structure_Å": "Al 8.94 8.60 1.31; C 7.71 8.58 2.99; Al 11.28 4.17 1.42; C 9.92 4.22 2.86; Al 4.64 4.17 1.28; C 5.70 4.17 3.08; Al 7.85 1.96 2.59; C 7.55 2.28 4.55; Al 0.18 1.38 2.44; C 0.10 1.65 4.44; Al 0.14 9.96 2.39; C -0.06 10.50 4.32; Al 8.38 11.58 2.42; C 7.65 11.27 4.29; Al 2.51 5.55 2.40; C 2.47 5.52 4.42; Al 2.32 8.53 1.37; C 3.98 8.82 2.71; Al 6.31 12.79 1.26; C 5.09 12.69 2.96; Al 2.61 2.86 2.42; C 3.04 2.39 4.34; Al 2.94 10.70 2.65; C 3.17 10.91 4.64; Al 2.48 0.05 1.48; C 4.17 0.20 2.61; Al 0.16 7.29 2.44; C 0.04 7.35 4.45; Al 5.31 6.25 2.75; C 5.23 6.87 4.68; Al 8.14 6.51 2.70; C 8.12 6.00 4.66"}}, {"copies": 17, "per_nm²": 12.2, "each_further_copy_eV": {"rev-vdW-DF2": 2.58, "r²SCAN+rVV10": 2.7, "optB88-vdW": 2.51, "RPBE": 3.7, "range": "1.19 eV, 41% of their mean size (0.19 eV without RPBE)", "signs": "agree"}, "mean_of_all_copies_eV": {"rev-vdW-DF2": 0.7, "r²SCAN+rVV10": 0.73, "optB88-vdW": 0.64, "RPBE": 1.27}, "in_rev-vdW-DF2": {"copies_by_their_bonds": {"Al to 2 Al": 9, "Al to 4 Al and 1 Ta": 4, "Al to 3 Al and 1 Ta": 2, "Al to 1 Al": 2}, "bonds_to_the_slab_Å": {"Al–Al": "2.54 to 3.17", "Al–Ta": "2.66 to 2.78"}, "to_the_nearest_other_copy_Å": "2.09 to 2.73", "contacts_of_bonding_length_between_copies": {"Al–Al": 30, "Al–C": 6}, "work_function_eV": 3.93, "largest_move_of_a_slab_atom_Å": 0.27, "the_last_copy_is_bonded": "Al to 1 Al", "the_last_copy's_wavenumbers_cm-1": "141 217 247 277 302 425 547 640 666 1169 1405 1412 2961 3043 3076", "structure_Å": "Al 5.28 6.33 2.59; C 5.25 6.78 4.57; Al 0.02 7.14 2.40; C 0.00 7.11 4.42; Al 2.47 2.82 2.48; C 2.90 2.29 4.38; Al 2.06 8.54 1.34; C 3.12 8.63 3.10; Al 4.24 4.31 1.20; C 5.44 4.23 2.98; Al 10.91 4.18 1.51; C 9.15 3.70 2.57; Al 0.32 1.33 2.42; C -0.12 1.92 4.31; Al 0.01 9.95 2.40; C 0.04 10.16 4.40; Al 8.13 6.43 2.66; C 8.14 5.79 4.58; Al 2.60 0.11 1.45; C 4.28 0.45 2.52; Al 5.54 10.73 2.62; C 5.61 10.11 4.56; Al 2.75 10.75 2.74; C 2.82 11.43 4.66; Al 7.20 2.43 2.83; C 6.94 2.23 4.79; Al 8.90 8.58 1.29; C 7.88 8.46 3.11; Al 9.24 -0.02 1.23; C 8.02 -0.01 2.98; Al 8.61 11.59 2.46; C 8.28 11.62 4.45; Al 2.17 5.41 2.54; C 2.47 5.42 4.53"}}, {"copies": 18, "per_nm²": 12.9, "each_further_copy_eV": {"rev-vdW-DF2": 3.64, "r²SCAN+rVV10": 3.93, "optB88-vdW": 3.72, "RPBE": 4.78, "range": "1.14 eV, 28% of their mean size (0.29 eV without RPBE)", "signs": "agree"}, "mean_of_all_copies_eV": {"rev-vdW-DF2": 0.87, "r²SCAN+rVV10": 0.91, "optB88-vdW": 0.81, "RPBE": 1.46}, "in_rev-vdW-DF2": {"copies_by_their_bonds": {"Al to 2 Al": 11, "Al to 4 Al and 1 Ta": 5, "Al to 1 Al": 1, "Al to 3 Al and 1 Ta": 1}, "bonds_to_the_slab_Å": {"Al–Al": "2.59 to 3.14", "Al–Ta": "2.63 to 2.76"}, "to_the_nearest_other_copy_Å": "2.06 to 2.82", "contacts_of_bonding_length_between_copies": {"Al–C": 3, "Al–Al": 33}, "work_function_eV": 4.16, "largest_move_of_a_slab_atom_Å": 0.3, "the_last_copy_is_bonded": "Al to 4 Al and 1 Ta", "the_last_copy's_wavenumbers_cm-1": "168 240 281 298 338 430 503 533 633 1187 1328 1370 2788 2994 3083", "structure_Å": "Al 1.27 2.65 3.21; C 2.17 2.85 5.00; Al 5.47 7.14 2.30; C 5.41 6.83 4.28; Al 2.74 11.60 2.42; C 2.79 11.52 4.47; Al 8.22 11.19 2.56; C 8.16 11.24 4.62; Al 7.94 2.90 2.48; C 8.07 2.80 4.51; Al 0.00 7.55 2.39; C -0.10 7.19 4.44; Al 5.44 1.43 2.27; C 5.29 1.80 4.24; Al 7.91 5.49 2.41; C 8.11 5.71 4.42; Al 5.45 9.89 2.48; C 5.45 9.86 4.53; Al 0.01 10.15 2.47; C 0.08 10.20 4.52; Al -0.24 0.88 2.04; C -0.15 1.45 4.16; Al 2.65 6.44 2.83; C 2.62 5.99 4.82; Al 5.69 4.24 1.42; C 4.02 4.09 2.54; Al 7.58 8.65 1.28; C 8.30 8.55 3.11; Al 7.70 0.15 1.31; C 8.17 -0.20 3.19; Al 3.20 0.04 1.28; C 2.70 0.22 3.17; Al -0.74 4.15 1.37; C 0.18 4.40 3.19; Al 3.36 8.51 1.30; C 2.62 8.52 3.23"}}], "denser_layers": "With 19 copies PET-MAD's relaxations left no such layer: a copy broke up (32 starts). DFT didn't try that count. So the last row is where the search ended, and a real layer may saturate before or after it.", "unevenness": "In rev-vdW-DF2 these counts lie above patches of a thinner and a denser layer: 4 (0.51 eV a cell), 6 (0.17 eV a cell). Either the copies gather into islands, or the cell or the search missed a lower arrangement.", "lower_structures": ["In rev-vdW-DF2, with 18 in the cell, a start in which a copy broke up ended 5.63 eV a cell lower, so that layer is at best metastable."], "whether_the_methods_agree_on_further_copies": {"margin_eV": 0.05, "on_each_member's_sign": {"agree": 9, "disagree": 1}, "on_each_pair's_order": {"agree": 42, "disagree": 2, "too_close_to_tell": 1}}, "run_times": ["a search for a fragment's layers with the learned potential PET-MAD (204 atoms): 10,014 s on 16 vCPUs (AMD EPYC).", "anneals by molecular dynamics, and relaxations with a learned potential, and not DFT, 10 runs (89 to 174 atoms): 52 to 112 s each on one shared H100.", "relaxations with a learned potential, and not DFT, 10 runs (89 to 174 atoms): 1 to 5 s each on one shared H100.", "rev-vdW-DF2 relaxation of a slab in our DFT code, 41 runs (84 to 174 atoms): 35 to 895 s each on 16 vCPUs (AMD EPYC, Intel Xeon).", "rev-vdW-DF2 single point on a slab in our DFT code, with a search for lower electronic states, 12 runs (84 to 174 atoms): 17 to 497 s each on 16 vCPUs (AMD EPYC).", "r²SCAN+rVV10 single point on a slab in our DFT code, with a search for lower electronic states, 11 runs (84 to 174 atoms): 101 to 286 s each on 16 vCPUs (AMD EPYC).", "optB88-vdW single point on a slab in our DFT code, with a search for lower electronic states, 11 runs (84 to 174 atoms): 38 to 113 s each on 16 vCPUs (AMD EPYC).", "RPBE single point on a slab in our DFT code, with a search for lower electronic states, 11 runs (84 to 174 atoms): 43 to 83 s each on 16 vCPUs (AMD EPYC).", "rev-vdW-DF2 force constants of an adsorbate by finite differences in our DFT code, 10 runs (89 to 174 atoms): 465 to 961 s each on 16 vCPUs (AMD EPYC, Intel Xeon)."]}